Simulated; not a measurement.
{"formula": "K3NaP2O6F2", "space_group": "P-3m1", "property": "effective masses", "method": {"name": "r²SCAN without spin–orbit coupling or phonons, as the bare bands' conductivity masses, averaged over each edge's carriers at 300 K", "program": "The DFT code and BoltzTraP2 26.3.1", "known_error": "In our tests against HSE06 with spin–orbit coupling, r²SCAN's mean masses were 8% off for the electrons of 12 semiconductors and 13% off for the holes of nine, which were mostly too light."}, "notes": ["A carrier's mass is the harmonic mean over directions.", "The distance to the next band is the least at one k-point, among the states within 0.1 eV of the edge.", "Values are capped at 50 mₑ. A heavier mass is only rough, and the interpolation's noise can make it far too light.", "The remaining notes are on the crystal's structure and ground state.", "The gap in r²SCAN is typically 20 to 30% too narrow, by our tests."], "structure": {"cell": {"a": 5.73, "c": 7.349}, "sites": [["K", "1a", 0, 0, 0], ["K", "2d", "1/3", "2/3", 0.3317], ["Na", "1b", 0, 0, 0.5], ["P", "2d", "1/3", "2/3", 0.7554], ["O", "6i", 0.1857, 0.8143, 0.7063], ["F", "2d", "1/3", "2/3", 0.9772]], "relaxed_in": "r²SCAN", "starting_structure": "a measured one from the Crystallography Open Database"}, "values": {"electron_mass_mₑ": 0.53, "electron_masses_by_direction_mₑ": {"in the ab plane": 0.57, "along c": 0.47}, "electron_density_of_states_mass_mₑ": 0.53, "effective_density_of_conduction_states_at_300_K_per_cm3": 9.7e+18, "conduction_bottom_at": "Γ", "distance_to_the_next_conduction_band_eV": 2.73, "hole_mass_mₑ": 3.0, "hole_masses_by_direction_mₑ": {"in the ab plane": 2.0, "along c": "over 50"}, "hole_density_of_states_mass_mₑ": 4.7, "effective_density_of_valence_states_at_300_K_per_cm3": 2.6e+20, "valence_top_at": "Γ", "distance_to_the_next_valence_band_eV": 0.06}, "ground_state": {"method": "r²SCAN", "program": "dft", "energy_above_hull_meV_per_atom": 0, "magnetic_order": "none"}, "notes_on_the_results": {"notes": ["Holes, whose edge lies at Γ: 1.98 mₑ in the ab plane and 570 along c, with a harmonic mean of 2.97. Their density-of-states mass, with all bands and valleys, is 4.69 mₑ. At the edge's own wavevector, the next band lies 0.09 eV lower. Among the states within 0.1 eV of the edge, that vertical distance falls to about 0.06 eV."]}, "run_times": {"this_property": ["r²SCAN single point with band energies, 2 runs (14 atoms, 48 k-points): 12 s (bands at 38 k-points) and 21 s (bands at 64 k-points) on 4 vCPUs (AMD EPYC).", "r²SCAN single point with band energies, 3 runs (14 atoms, 48 k-points): from 8 s (bands at 99 k-points) to 19 s (bands at 320 k-points) on 16 vCPUs, summing to 43 s.", "BoltzTraP2, band interpolation and Boltzmann transport (14 atoms, 3 bands, 173 irreducible k-points): 5 s on 4 vCPUs (AMD EPYC).", "Together these used 14 vCPU-minutes."]}}